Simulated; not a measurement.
{"formula": "Gd2Fe17", "space_group": "R-3m", "property": "plasma frequency and Fermi velocity", "method": {"name": "r²SCAN", "program": "The DFT code and BoltzTraP2 26.3.1", "known_error": "In our tests on 28 metals, its plasma frequencies missed the measured ones by 13% in the median and were mostly too high, most of all in the magnets Fe and FeSn, at 1.7 and 2.6 times the measured."}, "notes": ["BoltzTraP2 interpolated the bands from 1782 irreducible k-points. The sums over the Fermi surface are at 300 K, without spin–orbit coupling. The plasma frequency is Drude's, unscreened. All electrons are taken to have one mean free path λ, which isn't calculated. Correlations that make electrons heavier are left out.", "These are the figures of the magnetic order that is given, and can change much with that order.", "The remaining notes are on the crystal's structure and ground state.", "r²SCAN puts the magnetic metals Cr, Fe and Co too low in energy beside many of their compounds, so one that has been made can seem unstable, most of all where that element is among its competing phases.", "r²SCAN can give a metal moments that are too large, or that the real one lacks, and can choose the wrong order."], "values": {"plasma_frequency_eV": 3.21, "rms_fermi_velocity_1e5_m_per_s": 3.31, "resistivity_times_mean_free_path_1e-16_ohm_m2": 22.9, "lowest_plasma_frequency_eV": 3.18, "highest_plasma_frequency_eV": 3.26, "resistivity_times_mean_free_path_along_best_axis_1e-16_ohm_m2": 20.3, "resistivity_times_mean_free_path_along_worst_axis_1e-16_ohm_m2": 24.4, "spin_polarisation_of_current_percent": 80}, "structure": {"cell": {"a": 8.582, "c": 12.369}, "sites": [["Gd", "6c", 0, 0, 0.3402], ["Fe", "6c", 0, 0, 0.0966], ["Fe", "9d", 0.5, 0, 0.5], ["Fe", "18f", 0.2918, 0, 0], ["Fe", "18h", 0.166, 0.834, 0.1783]], "relaxed_in": "r²SCAN", "starting_structure": "a measured one from the Crystallography Open Database"}, "ground_state": {"method": "r²SCAN", "program": "dft", "energy_above_hull_meV_per_atom": 5, "magnetic_order": "ferrimagnetic"}, "notes_on_the_results": {"notes": ["The plasma frequency is 3.18 eV in the ab plane and 3.26 along c, with a root mean square of 3.21.", "The resistivity times λ is 24.4 × 10⁻¹⁶ Ω m² in the ab plane and 20.3 along c, with a harmonic mean of 22.9.", "The mean plasma frequency is 3.04 eV for the majority spin and 1.02 eV for the minority spin, which add in squares. In these sums the two spins have 0.12 and 0.38 states per eV and atom, with root-mean-square velocities of 6.40 and 1.21 × 10⁵ m/s. With one relaxation time, the current's spin polarisation is 80%, in favour of the majority spin."]}, "run_times": {"this_property": ["r²SCAN single point with band energies, 23 runs (19 atoms, 400 k-points, spin-polarised): from 33 s (bands at 44 k-points) to 79 s (bands at 160 k-points) on 16 vCPUs (AMD EPYC), summing to 24 min.", "BoltzTraP2, band interpolation and Boltzmann transport, 5 runs (19 atoms, 18 bands): from 7 s (44 irreducible k-points) to 28 s (1,782 irreducible k-points) on 4 vCPUs (AMD EPYC), summing to 65 s.", "Together these used 6.4 vCPU-hours."]}}